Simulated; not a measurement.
{"series": "Core levels after adsorption of ethyl compounds, EtX, on bare Pd(111)", "what_changes": "the head group X", "about": "These values are gathered from the members' own records, and the series may have further members that aren't given here. A pair of members is compared in the methods that have both. The methods disagree on it if two put it in opposite orders, each by more than any stated margin, and it's otherwise too close to tell if one is within that margin. Signs are counted likewise. A percentage is null where the mean size is within the margin. Agreement between methods doesn't show that they're right.", "quantities": [{"quantity": "shift of the named atom's line from the free molecule's, in eV", "methods_and_checks": ["Plane-wave PAW DFT in VASP 6.6.1, as the difference of total energies with and without a core hole, corrected on a surface for the hole's periodic images. Each functional takes the same structure, which r²SCAN+rVV10 in our DFT code relaxed, mostly from a learned potential's proposal. Each element's binding energies are tied to one measured line, so the functionals' agreement on their size shows little, and it's their changes between members that test them. The runs have a frozen core, and on our test molecules r²SCAN's 2p shifts of Al, Si, P and S were on average 6 to 7% larger than all-electron PySCF's, by up to 0.6 eV, and some metals' were off by as large a share or more. A small shift whose initial- and final-state parts nearly cancel can be off by a larger one. A member with unlike atoms of an element gives the sort that its note names. Unless the quantity names an element, that atom can be of another element from one member to the next, as the one that binds comes first. Outside metals each face has its own zero, its vacuum level, so a change of binding energy between faces includes that of their potentials, and spectra wouldn't show it as it stands. Members can differ in their site and coverage, and their own records have the known errors."], "members": [{"member": "EtOH", "note": "1s of O in EtOH, bonded to H and C, and to Pd of the surface; counted from free EtOH's O bonded to H and C", "r²SCAN": -1.15, "RPBE": -1.33, "PBEsol": -1.16}, {"member": "EtSH", "note": "2p3/2 of S in EtSH, bonded to H and C, and to 2 Pd of the surface; counted from free EtSH's S bonded to H and C; its sort is unchecked against measurements", "r²SCAN": -0.22, "RPBE": -0.43, "PBEsol": -0.18}], "agreement": {"margin": 0.1, "all methods": {"on_each_member's_sign": {"agree": 2, "disagree": 0}, "on_each_pair's_order": {"agree": 1, "disagree": 0}}, "RPBE against r²SCAN": {"on_each_member's_sign": {"agree": 2, "disagree": 0}, "on_each_pair's_order": {"agree": 1, "disagree": 0}, "mean_difference": -0.195, "mean_absolute_difference_as_percent_of_the_mean_size": 28.5, "mean_absolute_difference_in_changes_between_members_as_percent_of_their_mean_size": 3.2}, "PBEsol against r²SCAN": {"on_each_member's_sign": {"agree": 2, "disagree": 0}, "on_each_pair's_order": {"agree": 1, "disagree": 0}, "mean_difference": 0.015, "mean_absolute_difference_as_percent_of_the_mean_size": 3.6, "mean_absolute_difference_in_changes_between_members_as_percent_of_their_mean_size": 5.4}}}, {"quantity": "C 1s binding energy from the Fermi level, in eV", "methods_and_checks": ["Plane-wave PAW DFT in VASP 6.6.1, as the difference of total energies with and without a core hole, corrected on a surface for the hole's periodic images. Each functional takes the same structure, which r²SCAN+rVV10 in our DFT code relaxed, mostly from a learned potential's proposal. Each element's binding energies are tied to one measured line, so the functionals' agreement on their size shows little, and it's their changes between members that test them. The runs have a frozen core, and on our test molecules r²SCAN's 2p shifts of Al, Si, P and S were on average 6 to 7% larger than all-electron PySCF's, by up to 0.6 eV, and some metals' were off by as large a share or more. A small shift whose initial- and final-state parts nearly cancel can be off by a larger one. A member with unlike atoms of an element gives the sort that its note names. Unless the quantity names an element, that atom can be of another element from one member to the next, as the one that binds comes first. Outside metals each face has its own zero, its vacuum level, so a change of binding energy between faces includes that of their potentials, and spectra wouldn't show it as it stands. Members can differ in their site and coverage, and their own records have the known errors."], "members": [{"member": "EtOH", "note": "1s of C in EtOH, bonded to 2 H, O and C", "r²SCAN": 285.92, "RPBE": 285.88, "PBEsol": 285.75}, {"member": "EtSH", "note": "1s of C in EtSH, bonded to 2 H, C and S; its sort is unchecked against measurements", "r²SCAN": 284.98, "RPBE": 284.93, "PBEsol": 284.91}], "agreement": {"margin": 0.1, "all methods": {"on_each_member's_sign": {"agree": 2, "disagree": 0}, "on_each_pair's_order": {"agree": 1, "disagree": 0}}, "RPBE against r²SCAN": {"on_each_member's_sign": {"agree": 2, "disagree": 0}, "on_each_pair's_order": {"agree": 1, "disagree": 0}, "mean_difference": -0.045, "mean_absolute_difference_as_percent_of_the_mean_size": 0.0, "mean_absolute_difference_in_changes_between_members_as_percent_of_their_mean_size": 1.1}, "PBEsol against r²SCAN": {"on_each_member's_sign": {"agree": 2, "disagree": 0}, "on_each_pair's_order": {"agree": 1, "disagree": 0}, "mean_difference": -0.12, "mean_absolute_difference_as_percent_of_the_mean_size": 0.0, "mean_absolute_difference_in_changes_between_members_as_percent_of_their_mean_size": 10.6}}}, {"quantity": "shift from the substrate's own line, of a surface atom that the species has changed, in eV", "methods_and_checks": ["Plane-wave PAW DFT in VASP 6.6.1, as the difference of total energies with and without a core hole, corrected on a surface for the hole's periodic images. Each functional takes the same structure, which r²SCAN+rVV10 in our DFT code relaxed, mostly from a learned potential's proposal. Each element's binding energies are tied to one measured line, so the functionals' agreement on their size shows little, and it's their changes between members that test them. The runs have a frozen core, and on our test molecules r²SCAN's 2p shifts of Al, Si, P and S were on average 6 to 7% larger than all-electron PySCF's, by up to 0.6 eV, and some metals' were off by as large a share or more. A small shift whose initial- and final-state parts nearly cancel can be off by a larger one. A member with unlike atoms of an element gives the sort that its note names. Unless the quantity names an element, that atom can be of another element from one member to the next, as the one that binds comes first. Outside metals each face has its own zero, its vacuum level, so a change of binding energy between faces includes that of their potentials, and spectra wouldn't show it as it stands. Members can differ in their site and coverage, and their own records have the known errors."], "members": [{"member": "EtOH", "note": "3d5/2 of surface Pd bonded to 9 Pd, and to O of the species", "r²SCAN": -0.13, "RPBE": -0.16, "PBEsol": -0.15}, {"member": "EtSH", "note": "3d5/2 of surface Pd bonded to 9 Pd, and to S of the species; its sort is unchecked against measurements", "r²SCAN": 0.29, "RPBE": 0.24, "PBEsol": 0.23}], "agreement": {"margin": 0.1, "all methods": {"on_each_member's_sign": {"agree": 2, "disagree": 0}, "on_each_pair's_order": {"agree": 1, "disagree": 0}}, "RPBE against r²SCAN": {"on_each_member's_sign": {"agree": 2, "disagree": 0}, "on_each_pair's_order": {"agree": 1, "disagree": 0}, "mean_difference": -0.04, "mean_absolute_difference_as_percent_of_the_mean_size": 19.0, "mean_absolute_difference_in_changes_between_members_as_percent_of_their_mean_size": 4.8}, "PBEsol against r²SCAN": {"on_each_member's_sign": {"agree": 2, "disagree": 0}, "on_each_pair's_order": {"agree": 1, "disagree": 0}, "mean_difference": -0.04, "mean_absolute_difference_as_percent_of_the_mean_size": 19.0, "mean_absolute_difference_in_changes_between_members_as_percent_of_their_mean_size": 9.5}}}]}